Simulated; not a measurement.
{"formula": "CaAg2NiF6", "space_group": "Pmmn", "property": "magnetic ordering temperature, exchange couplings and magnons", "method": {"name": "r²SCAN+U (U = 2.4 eV on Ni) fit to collinear orders' energies, with a classical Monte Carlo", "program": "The DFT code and UppASD 6.0.2", "known_error": "On oxides and fluorides with a U it was mostly too low, and came within a quarter of the measured ordering temperature for 7 of 9 in our first test but only 1 of 11 in a second, where it gave 0.1 to 2 times the measured one, and it was far too high for a ferromagnetic iodide."}, "notes": ["These values belong to the calculated collinear order, which may well not be the real one, and another order would have others.", "The couplings are from the energies of collinear orders, with the relaxed crystal held. 17 runs were made, in cells of up to 40 atoms. The k-meshes have 16 to 36 points.", "The model leaves out anisotropy, which can hold a collinear order against a small gain.", "The Curie–Weiss temperature is much rougher than an ordering temperature, and can have the wrong sign where couplings compete.", "A coupling's neighbours are the number of such pairs that an atom of its first site has, on average.", "With the same couplings, quantum spins S would have mean-field and Curie–Weiss temperatures (S + 1)/S times as large as these classical ones.", "With a U the couplings and magnons may still be too strong. Classical spins order too low, which can hide that in the temperature.", "The remaining notes are on the crystal's structure and ground state.", "In our tests on five chlorides and bromides, the gap in r²SCAN with a U was up to 1.5 eV too narrow. We have tested no fluoride, whose gap may be several eV too narrow.", "r²SCAN+U can choose the wrong magnetic order, or give one to a crystal that really has none."], "caution": "Some of these results are doubtful; see the notes after them.", "values": {"curie_temperature_K": null, "mean_field_temperature_K": null, "curie_weiss_temperature_K": -1.2, "model_keeps_the_order": false, "magnon_bandwidth_meV": null, "mean_spins_with_what_they_induce_μB": {"Ni": 2.0}, "chief_couplings": [{"pair": "Ni–Ni", "distance_Å": 5.61, "neighbours": 4, "J_meV": -0.01}, {"pair": "Ni–Ni", "distance_Å": 5.74, "neighbours": 2, "J_meV": -0.03}, {"pair": "Ni–Ni", "distance_Å": 6.17, "neighbours": 2, "J_meV": 0.0}, {"pair": "Ni–Ni", "distance_Å": 6.22, "neighbours": 4, "J_meV": 0.0}, {"pair": "Ni–Ni", "distance_Å": 8.23, "neighbours": 2, "J_meV": -0.02}, {"pair": "Ni–Ni", "distance_Å": 8.43, "neighbours": 4, "J_meV": -0.04}]}, "structure": {"origin_choice": 2, "cell": {"a": 5.736, "b": 8.232, "c": 6.171}, "sites": [["Ag", "4e", 0.25, 0.0461, 0.178], ["Ca", "2a", 0.25, 0.25, 0.696], ["Ni", "2b", 0.25, 0.75, 0.7973], ["F", "4e", 0.25, 0.5096, 0.7922], ["F", "4f", 0.0138, 0.25, 0.4121], ["F", "4f", 0.5168, 0.25, 0.9609]], "relaxed_in": "r²SCAN+U (U = 2.4 eV on Ni)", "starting_structure": "a calculated one from the Alexandria database"}, "ground_state": {"method": "r²SCAN+U", "program": "dft", "energy_above_hull_meV_per_atom": 95, "magnetic_order": "ferromagnetic", "kind_of_order_is_decided_in_this_method": false}, "notes_on_the_results": {"notes": ["They are fitted to E = −Σ J e·e over pairs of unit vectors, so a positive J favours parallel spins. There are 6 couplings, out to 8.4 Å, which take in those of longer bonds. The fit misses the energies by 0.00 meV per spin, where those energies span 0.29 meV per spin. One of the orders lies 0.29 meV per spin below the calculated order.", "All of one atom's couplings add up to: Ni −0.30 meV.", "Cooled in UppASD, the model ends in a spiral or canted state, 0.29 meV per spin below this order. In that state the Ni–Ni pairs at 5.74 Å that are parallel in this order have a mean cosine of −1.00, and the Ni–Ni pairs at 8.43 Å that are parallel in this order have a mean cosine of −1.00.", "In a classical Monte Carlo (UppASD) the cooled state orders at 0.81 K, against 1.1 K in mean field. Since that state isn't the collinear order that was calculated, neither of its temperatures is given as a value. The order's stiffness depends on distant couplings, which stand in for all longer ones, so the Monte Carlo's figure is rough.", "The remaining notes are on the crystal's structure and ground state.", "The magnetic order is undecided, since the lowest states are too close to rank with confidence."]}, "run_times": {"this_property": ["r²SCAN+U single point, 15 runs (40 atoms, spin-polarised): from 13 s (18 k-points) to 22 s (16 k-points) on 16 vCPUs (AMD EPYC), summing to 4.3 min.", "r²SCAN+U single point, 2 runs (20 atoms, 36 k-points, spin-polarised): 23 to 32 s each on 4 vCPUs (AMD EPYC).", "UppASD, classical Heisenberg Monte Carlo temperature scan with the model's ground state (2 spins and 18 couplings per cell, supercells of some thousands of spins): 32 s on 16 vCPUs (AMD EPYC).", "Together these used 82 vCPU-minutes."]}}